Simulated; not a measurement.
{"formula": "CaTiSi2O7", "space_group": "C2", "property": "Seebeck coefficient against doping and temperature", "of": {"carriers": "electrons"}, "method": {"name": "Boltzmann equation at a constant relaxation time, on HSE06's bands with spin–orbit coupling, as our own script fitted them to its levels and r²SCAN's", "program": "The DFT code and BoltzTraP2 26.3.1", "known_error": "In our only tests with gaps over 1 eV in r²SCAN, on three oxides and TiCoSb, whose gaps reach 2.2 eV, it fell short of all 14 measured coefficients, typically by a third."}, "notes": ["BoltzTraP2 interpolated the bands from 155 k-points that symmetry leaves distinct, and misses further points near the edges by about 1 meV.", "Each mass is that of one parabolic band with as many electrons and the same conductivity or Seebeck coefficient.", "The values without an axis are for grains of all orientations side by side. In so low a symmetry the axes are the conductivity's principal ones, which are found anew at each doping and temperature.", "While one sign of carrier conducts, the coefficient depends on how the relaxation time changes with energy, and not on its length. The second set of values has scattering in proportion to the density of states, which in doped crystals missed measurements by more, nearly always falling short, and sometimes had the wrong sign.", "Doping only moves the Fermi level in the static crystal's bands, which is crude at 10²¹ per cm³. Phonon drag and polarons are left out, and whether the crystal can be so doped or so heated isn't calculated.", "The remaining notes are on the crystal's structure and ground state.", "In a wide-gap oxide of Ti, V, Nb, Ta, Mo or W, the gap in r²SCAN is typically 0 to 15% below the measured edge of absorption, by our tests."], "caution": "Some of these results are doubtful; see the notes after them.", "values": {"net_doping_per_cm3": [1e+18, 1e+19, 1e+20, 1e+21], "seebeck_coefficient_microvolt_per_K": {"300 K": [-765, -566, -369, -179], "600 K": [-853, -655, -456, -261], "900 K": [-903, -704, -506, -310]}, "seebeck_coefficient_with_scattering_by_density_of_states_microvolt_per_K": {"300 K": [-690, -491, -295, -113], "600 K": [-818, -620, -422, -233], "900 K": [-880, -682, -484, -289]}, "seebeck_coefficient_by_axis_microvolt_per_K": {"best conducting": {"300 K": [-763, -565, -368, -176], "600 K": [-834, -636, -438, -241], "900 K": [-890, -692, -494, -300]}, "second": {"300 K": [-779, -580, -383, -192], "600 K": [-876, -677, -479, -283], "900 K": [-903, -704, -506, -304]}, "third": {"300 K": [-753, -555, -358, -170], "600 K": [-870, -672, -474, -282], "900 K": [-927, -729, -531, -335]}}, "conductivity_over_relaxation_time_1e18_per_ohm_m_s": {"300 K": [0.0018, 0.018, 0.18, 1.5], "600 K": [0.0009, 0.009, 0.089, 0.83], "900 K": [0.00069, 0.0069, 0.069, 0.66]}, "conductivity_over_relaxation_time_by_axis_1e18_per_ohm_m_s": {"best conducting": {"300 K": [0.003, 0.03, 0.3, 2.5], "600 K": [0.0014, 0.014, 0.14, 1.3], "900 K": [0.00098, 0.0098, 0.097, 0.93]}, "second": {"300 K": [0.0013, 0.013, 0.12, 1.1], "600 K": [0.00071, 0.0071, 0.071, 0.67], "900 K": [0.00059, 0.0059, 0.058, 0.56]}, "third": {"300 K": [0.0012, 0.012, 0.12, 0.93], "600 K": [0.00059, 0.0059, 0.058, 0.55], "900 K": [0.0005, 0.005, 0.05, 0.49]}}, "fermi_level_above_the_conduction_band_bottom_eV": {"300 K": [-0.17, -0.12, -0.06, 0.01], "600 K": [-0.42, -0.3, -0.18, -0.06], "900 K": [-0.67, -0.5, -0.32, -0.13]}, "conductivity_mass_in_electron_masses": {"300 K": [15, 15, 16, 19], "600 K": [31, 31, 32, 34], "900 K": [41, 41, 41, 43]}, "seebeck_mass_in_electron_masses": {"300 K": [8.2, 8.2, 8.2, 8.0], "600 K": [8.1, 8.1, 8.1, 8.0], "900 K": [7.9, 7.9, 7.9, 7.9]}, "highest_power_factor_over_relaxation_time_1e10_W_per_m_K2_s": {"300 K": 4.8, "600 K": 5.7, "900 K": 6.4}, "doping_at_that_power_factor_per_cm3": {"300 K": 9e+20, "600 K": 1e+21, "900 K": 1e+21}, "seebeck_coefficient_at_that_power_factor_microvolt_per_K": {"300 K": -188, "600 K": -261, "900 K": -310}, "gap_of_these_bands_eV": 4.87}, "structure": {"cell": {"a": 6.72, "b": 8.293, "c": 4.595, "beta": 100.71}, "sites": [["Ca", "2a", 0, 0, 0], ["Ti", "2a", 0, 0.602, 0], ["Si", "4c", 0.2143, 0.2764, 0.4229], ["O", "2b", 0, 0.2046, 0.5], ["O", "4c", 0.1246, 0.7859, 0.2725], ["O", "4c", 0.1714, 0.4449, 0.2384], ["O", "4c", 0.2207, 0.6378, 0.7932]], "relaxed_in": "r²SCAN", "starting_structure": "a calculated one from the Alexandria database"}, "ground_state": {"method": "r²SCAN", "program": "dft", "energy_above_hull_meV_per_atom": 29, "magnetic_order": "none"}, "notes_on_the_results": {"notes": ["The electrons are so heavy that they may hop rather than move in bands, which the calculation assumes.", "The bands are r²SCAN's, corrected by a fit to HSE06's own levels at 56 k-points. Near the edges the fit misses a point that is left out of it by about 3 meV, on average.", "The bands have a gap of 4.87 eV, against a gap of 3.52 eV in r²SCAN with spin–orbit coupling.", "Within 0.3 eV of their bottom, the conduction bands have minima at Γ (one valley), at the zone-boundary point k = (0, 1, 0) (one valley, 0.03 eV higher), at the zone-boundary point k = (0, 1, 0) (one valley, 0.12 eV higher), at a point near k = (0.06, 0, −0.42) (2 valleys, in one spin–orbit branch, 0.19 eV higher) and further off at other points. Here k is in the reciprocal axes of the conventional cell. Valleys with a barrier of under 15 meV between them count as one. Where the coupling parts the spins, a valley that is named for a point may lie beside it.", "The highest power factor is sought among the dopings of 10¹⁷ to 10²¹ per cm³ that give the coefficient the carriers' own sign, and leave the Fermi level within 0.5 eV of the gap. At 600 and 900 K it is still rising at one of those limits."]}, "run_times": {"this_property": ["r²SCAN+SOC single point with band energies, 4 runs (11 atoms, 75 k-points): from 7 s (bands at 9 k-points) to 31 s (bands at 97 k-points) on 16 vCPUs (Intel Xeon), summing to 82 s.", "Gaussian-process model of a hybrid's correction to the bands, 3 runs: 1 to 3 s each on 4 vCPUs (AMD EPYC), summing to 6 s.", "HSE06+SOC single point with band energies, 2 runs (11 atoms, 48 k-points, light settings): 61 s (bands at 22 k-points) and 2.4 min (bands at 17 k-points) on 16 vCPUs.", "BoltzTraP2, band interpolation and Boltzmann transport (11 atoms, 18 bands, 155 irreducible k-points): 8 s on 4 vCPUs (AMD EPYC).", "BoltzTraP2, band interpolation and search for valleys (11 atoms, 18 bands, 155 irreducible k-points): 2 s on 4 vCPUs (AMD EPYC).", "Together these used 77 vCPU-minutes."]}}